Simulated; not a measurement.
{"formula": "Mg3Rh4Sb", "space_group": "R-3m", "property": "electric field gradients and quadrupole couplings", "method": {"name": "r²SCAN", "program": "dft", "known_error": "In our tests on 74 crystals, 83 quadrupole couplings of various elements lay typically 10% from the measured ones, and within 25% four times in five, though small ones can be far off."}, "notes": ["The gradients are for atoms at rest. Vzz is the tensor's principal value of largest size. A coupling is the size of eQVzz/h, for the isotope's tabulated quadrupole moment Q (Stone, IAEA, INDC(NDS)-0833, 2021). A site's number counts its element's sites in the structure's order.", "Spin–orbit coupling is left out, which can move the gradients at and beside Sb. In our tests it moved some heavy elements' by next to nothing, and Bi's in Bi₂Se₃ by over half."], "caution": "The crystal's structure or ground state is in some doubt; see the notes after the results.", "structure": {"cell": {"a": 4.41, "c": 21.556}, "sites": [["Mg", "3a", 0, 0, 0], ["Mg", "6c", 0, 0, 0.2549], ["Rh", "6c", 0, 0, 0.1278], ["Rh", "6c", 0, 0, 0.378], ["Sb", "3b", 0, 0, 0.5]], "relaxed_in": "r²SCAN", "starting_structure": "a calculated one from the Alexandria database"}, "values": {"sites": {"Mg1": {"Vzz_1e21_V_per_m2": 0.07, "asymmetry": 0.0, "isotope": "25Mg", "quadrupole_coupling_size_MHz": 0.323, "highest_NQR_line_MHz": 0.097}, "Mg2": {"Vzz_1e21_V_per_m2": 0.2, "asymmetry": 0.0, "isotope": "25Mg", "quadrupole_coupling_size_MHz": 0.949, "highest_NQR_line_MHz": 0.285}, "Rh1": {"Vzz_1e21_V_per_m2": -2.03, "asymmetry": 0.0}, "Rh2": {"Vzz_1e21_V_per_m2": 1.71, "asymmetry": 0.0}, "Sb": {"Vzz_1e21_V_per_m2": -3.54, "asymmetry": 0.0, "Vzz_axis": "along c (towards a neighbouring Rh)", "isotope": "121Sb", "quadrupole_coupling_size_MHz": 46.4, "highest_NQR_line_MHz": 13.9}}}, "ground_state": {"method": "r²SCAN", "program": "dft", "energy_above_hull_meV_per_atom": 14, "magnetic_order": "none"}, "notes_on_the_results": {"notes": ["By Löwdin's projections, Sb's p orbital along the axis of Vzz holds 1.17 electrons, and the two across it 1.16 each on average. These counts move charge from anions to cations, so they compare only between sites with like neighbours, and to about 0.03 electron. In our tests an imbalance of under 0.2 electron followed the gradient poorly.", "At Mg1, Mg2, Rh1 and Rh2, a coarser mesh of k-points may change the gradient by up to a quarter, or by 0.04 × 10²¹ V/m² where it is small.", "The remaining notes are on the crystal's structure and ground state.", "The crystal lies 14 meV per atom above another structure of this formula, one from our own calculations in space group Im-3m."]}, "run_times": {"this_property": ["r²SCAN single point with electric field gradients, 2 runs (8 atoms): 8 s (1,728 k-points) and 17 s (4,000 k-points) on 16 vCPUs (AMD EPYC).", "r²SCAN single point (8 atoms, 864 k-points): 17 s on 4 vCPUs (AMD EPYC).", "Together these used 7.8 vCPU-minutes."]}}